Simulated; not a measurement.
{"formula": "NiMn2O4", "space_group": "Imma", "property": "Raman spectrum", "method": {"name": "harmonic modes at Γ, from force constants by displacements in r²SCAN+U", "program": "The DFT code, with our own scripts for the modes and their symmetries", "known_error": "In our tests on 11 magnets with a gap, ten of them with a U, half of 62 measured Raman lines were met within 1.2%, and nine in ten within 3.8%."}, "notes": ["Only a few kinds of bond are examined in naming a mode's motion, so it may also stretch others.", "Scattering by magnons is left out.", "The remaining notes are on the crystal's structure and ground state.", "In our tests on oxides, the gap in r²SCAN with a U missed measured ones by 0.5 eV on average, and was about as often too wide as too narrow.", "r²SCAN+U can choose the wrong magnetic order, or give one to a crystal that really has none."], "structure": {"cell": {"a": 5.885, "b": 5.921, "c": 8.516}, "sites": [["Ni", "4a", 0, 0, 0], ["Mn", "4c", 0.25, 0.25, 0.25], ["Mn", "4e", 0, 0.25, 0.6149], ["O", "8h", 0, 0.0324, 0.2468], ["O", "8i", 0.2329, 0.25, 0.027]], "relaxed_in": "r²SCAN+U (U = 2.4 eV on Ni and 1.7 eV on Mn)", "starting_structure": "a calculated one from the Materials Project"}, "values": {"lines_allowed_by_symmetry": 15, "strongest_line_cm-1": null, "strongest_line_percent_of_area": null, "strongest_line_efficiency_1e-9_per_cm_per_sr": null, "total_efficiency_1e-9_per_cm_per_sr": null, "lines": [{"frequency_cm-1": 184, "symmetry": "B3g", "kinetic_energy_and_motion": "Mn 91%"}, {"frequency_cm-1": 186, "symmetry": "B2g", "kinetic_energy_and_motion": "Mn 88%"}, {"frequency_cm-1": 193, "symmetry": "Ag", "kinetic_energy_and_motion": "Mn 85%"}, {"frequency_cm-1": 318, "symmetry": "B3g", "kinetic_energy_and_motion": "O 97%; stretches Ni–O"}, {"frequency_cm-1": 342, "symmetry": "B1g", "kinetic_energy_and_motion": "O 100%; stretches Ni–O"}, {"frequency_cm-1": 371, "symmetry": "Ag", "kinetic_energy_and_motion": "O 92%; stretches Ni–O"}, {"frequency_cm-1": 402, "symmetry": "B2g", "kinetic_energy_and_motion": "O 99%"}, {"frequency_cm-1": 406, "symmetry": "B1g", "kinetic_energy_and_motion": "O 100%; stretches Mn–O"}, {"frequency_cm-1": 443, "symmetry": "B3g", "kinetic_energy_and_motion": "O 95%; stretches Mn–O"}, {"frequency_cm-1": 458, "symmetry": "B2g", "kinetic_energy_and_motion": "O 93%; stretches Mn–O"}, {"frequency_cm-1": 490, "symmetry": "Ag", "kinetic_energy_and_motion": "O 96%; stretches Mn–O"}, {"frequency_cm-1": 529, "symmetry": "B3g", "kinetic_energy_and_motion": "O 99%; stretches Ni–O and Mn–O"}, {"frequency_cm-1": 544, "symmetry": "Ag", "kinetic_energy_and_motion": "O 98%; stretches Mn–O"}, {"frequency_cm-1": 568, "symmetry": "B2g", "kinetic_energy_and_motion": "O 95%; stretches Mn–O"}, {"frequency_cm-1": 604, "symmetry": "Ag", "kinetic_energy_and_motion": "O 99%; stretches Mn–O"}], "optical_modes_by_where_symmetry_allows_them": {"Raman": "5Ag + 2B1g + 4B2g + 4B3g", "infrared": "8B1u + 6B2u + 6B3u", "neither Raman nor infrared": "4Au"}}, "ground_state": {"method": "r²SCAN+U", "program": "dft", "energy_above_hull_meV_per_atom": 17, "magnetic_order": "ferrimagnetic"}, "notes_on_the_results": {"notes": ["The lines' areas aren't calculated. The DFT code gives a magnet's only in a GGA, and in PBEsol without a U this one has no gap, or almost none.", "A separate calculation of its harmonic spectrum, by frozen waves, found no imaginary mode at its own wavevectors.", "The remaining notes are on the crystal's structure and ground state.", "The crystal lies 17 meV per atom above another structure of this formula, one built by analogy with a form of NiAl₂O₄, in space group P4_122."]}, "run_times": {"this_property": ["r²SCAN+U finite-difference Γ-point phonons with their ground state (14 atoms, 144 k-points, spin-polarised): 4.5 min on 16 vCPUs (Intel Xeon).", "PBEsol single point (14 atoms, 72 k-points, spin-polarised): 10 s on 4 vCPUs (Intel Xeon).", "Together these used 72 vCPU-minutes."]}}